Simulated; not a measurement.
{"material": "amorphous Ni₅₄Ti₂₇Mo₁₉", "nominal_atomic_percent": {"Mo": 19.0, "Ni": 54.0, "Ti": 27.0}, "how_its_cells_were_made": "The learned potential PET-MAD-S 1.6 cooled 6 melts of about 100 atoms (starting temperature 1700 to 2000 K) at 13 to 15 K/ps, with its pressure corrected to DFT's, to 45% of their starting temperature, and then to 300 K in a few ps. VASP, in r²SCAN at one k-point, without spin, then relaxed each glass's atoms and volume at 0 K. So fast a quench leaves more disorder than a real glass has, and the composition may really crystallise or unmix.", "cell": "Number 5 of 6. One cell's values scatter about the glass's.", "atoms_in_the_cell": {"Mo": 19, "Ni": 54, "Ti": 27}, "structure": {"method": "A learned potential's quench, relaxed in r²SCAN by VASP.", "cubic_cell_side_angstrom": 10.952, "positions_angstrom": {"Mo": [[1.47, 0.6, 0.58], [5.88, 5.32, 7.01], [8.9, 7.87, 7.42], [4.37, 0.2, 0.76], [3.08, 10.82, 2.91], [2.64, 8.78, 1.27], [0.79, 7.62, 10.87], [7.09, 7.24, 5.73], [9.77, 2.37, 3.87], [8.83, 2.68, 1.19], [10.83, 9.96, 10.73], [0.55, 8.63, 8.39], [2.94, 7.76, 8.93], [8.51, 5.28, 7.57], [9.31, 1.31, 6.08], [9.84, 0.39, 1.76], [10.46, 3.92, 5.78], [0.23, 3.11, 1.32], [4.92, 8.58, 10.88]], "Ni": [[4.12, 5.71, 8.67], [0.06, 4.2, 8.39], [6.07, 5.23, 2.25], [3.11, 6.47, 0.13], [10.33, 10.72, 4.33], [6.4, 4.46, 9.32], [3.13, 2.21, 4.14], [1.16, 3.55, 3.6], [10.27, 6.37, 9.28], [7.56, 4.63, 0.59], [6.76, 1.11, 5.58], [8.0, 0.6, 3.5], [10.56, 7.12, 3.27], [8.45, 0.18, 10.51], [8.55, 9.94, 5.95], [10.06, 4.75, 3.22], [2.06, 3.84, 5.81], [4.94, 3.54, 3.27], [1.09, 0.3, 8.81], [9.13, 2.88, 7.89], [4.78, 3.15, 8.36], [1.41, 2.66, 9.94], [9.46, 8.38, 1.52], [9.49, 6.24, 5.29], [6.46, 9.91, 4.39], [9.55, 4.15, 10.16], [2.63, 9.9, 9.95], [7.74, 0.81, 8.01], [9.56, 10.32, 8.46], [0.98, 5.81, 4.83], [6.87, 2.93, 7.25], [4.26, 0.26, 5.26], [7.64, 2.54, 9.9], [4.6, 7.86, 7.07], [0.97, 1.19, 2.98], [5.0, 9.35, 2.49], [4.74, 9.78, 8.77], [3.04, 1.81, 6.91], [5.2, 0.96, 7.48], [2.21, 7.68, 3.8], [6.94, 1.12, 1.21], [3.7, 4.73, 1.6], [5.48, 5.65, 4.52], [7.25, 7.2, 1.02], [7.26, 3.12, 2.97], [6.45, 7.75, 3.32], [7.22, 9.63, 9.11], [8.0, 6.13, 9.85], [0.15, 10.5, 6.65], [3.1, 4.89, 3.88], [2.18, 8.01, 6.31], [0.56, 2.15, 7.49], [1.86, 9.99, 4.88], [3.64, 4.0, 10.31]], "Ti": [[4.28, 8.73, 4.85], [9.8, 5.88, 0.85], [8.66, 8.97, 3.73], [8.84, 8.33, 10.18], [6.24, 9.82, 6.83], [0.54, 6.17, 7.21], [5.56, 3.04, 0.69], [6.08, 0.71, 9.79], [1.26, 5.03, 10.43], [2.92, 10.22, 7.21], [8.14, 6.09, 3.11], [5.56, 1.17, 3.28], [4.28, 6.93, 2.5], [2.91, 2.53, 1.61], [0.58, 9.36, 2.64], [10.16, 1.67, 9.75], [1.2, 1.36, 5.35], [3.38, 1.39, 9.45], [5.44, 5.92, 10.91], [10.89, 8.37, 5.43], [1.43, 5.83, 2.22], [2.54, 3.93, 8.05], [7.12, 9.7, 1.32], [6.35, 7.4, 8.66], [4.86, 3.0, 5.73], [3.41, 6.02, 5.94], [7.66, 3.98, 5.15]]}}, "density": {"method": "The volume that VASP's r²SCAN gave after the learned potential's quench.", "known_error": "Against 31 measured amorphous metals it was 3% high on average, and its root-mean-square error in a change was 9%.", "g_per_cm3": 7.94}, "resistivity": {"method": "Calculated by the Kubo–Greenwood formula, in r²SCAN without spin, by our plane-wave PAW DFT code, at 500 eV on a shifted 3×3×3 mesh. The formula's delta function is broadened to a half-width of 0.1 eV at 1/e of its height. The conductivity is averaged over the axes. The structure is VASP's relaxed one, with no thermal motion, so the temperature enters only by the Fermi function. Spin–orbit coupling, localisation beyond the cell, and a real sample's impurities, voids and surfaces are left out.", "known_error": "It narrowly missed our bar on 93 measured amorphous metals with under 40% of Mn, Fe and Co. It was about 10% low on average, and the root-mean-square error of the logarithm was 26% (32% among films), against 53% for one constant. By a split made afterwards, the 71 that are based on transition metals give 21% against 28%, with 83% of clearly different pairs in the right order, where our bar is 85%. All ten that measure over 300 µΩ cm came out at 0.4 to 0.7 of that. Only one of the 93 held nitrogen, and none was a boride or phosphide of an early transition metal.", "cautions": ["Some of these results are doubtful; see the notes after them."], "at_300_k_microohm_cm": 152.0, "at_other_broadenings_microohm_cm": {"0.05 eV": 149.0, "0.2 eV": 150.0, "0.4 eV": 144.0}, "notes_on_the_results": {"cautions": ["In this cell, the program found no broadening at which the conductivity is level at 300 K.", "Among the checked alloys that were calculated at 100 to 200 µΩ cm, one constant did as well as this method (22%), so a small difference from another such alloy may not be real."]}}, "density_of_states": {"method": "Our sums over the same levels, in r²SCAN without spin, by our plane-wave PAW DFT code, each broadened by exp(−x²/s²) with s = 0.15 eV, and counting both spins.", "known_error": "It wasn't checked against measurements. A measured Sommerfeld coefficient is larger than the bare one, by the electrons' coupling to vibrations and spins.", "at_the_fermi_level_per_ev_and_atom": 0.88}, "run_times": ["r²SCAN ground state and Kubo–Greenwood sums in our DFT code (100 atoms): 298 s on 16 vCPUs (AMD EPYC)."]}